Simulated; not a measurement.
{"formula": "GeVTe3", "space_group": "P-1", "property": "band gap", "method": {"name": "HSE06, without phonons or spin–orbit coupling", "program": "dft", "known_error": "In our tests on 44 magnetic insulators of 3d metals, HSE06 missed the measured gap, mostly an edge of absorption, by 0.7 eV on average, and was usually too wide."}, "notes": ["Whether the gap is direct is judged in the zone of the magnetic cell, which is twice as large as the crystal's primitive cell and folds its bands.", "Spin–orbit coupling, which is left out, may narrow this gap.", "In our tests on 257 tellurides, it took 0.2 eV off the gap in the median, and up to 0.6.", "HSE06 can open a false gap in a magnetic chalcogenide, pnictide or intermetallic compound of V, Cr, Fe, Co or Ni that is really a metal, or make a real gap far too wide: in one of our tests three times the measured one.", "HSE06 with spin–orbit coupling isn't set up here for magnets.", "The remaining notes are on the crystal's structure and ground state.", "r²SCAN+rVV10 can give a metal moments that are too large, or that the real one lacks, and can choose the wrong order."], "caution": "The crystal's structure or ground state is in some doubt; see the notes after the results.", "structure": {"cell": {"a": 6.874, "b": 6.901, "c": 7.894, "alpha": 116.16, "beta": 90.18, "gamma": 119.18}, "sites": [["Ge", "2i", 0.0592, 0.1176, 0.1755], ["V", "2i", 0.3403, 0.6597, 0.0033], ["Te", "2i", 0.0807, 0.5321, 0.2529], ["Te", "2i", 0.2745, 0.189, 0.7381], ["Te", "2i", 0.4509, 0.1668, 0.2498]], "relaxed_in": "r²SCAN+rVV10", "starting_structure": "a calculated one from the Alexandria database"}, "values": {"band_gap_eV": 0.9, "gap_type": "direct", "least_direct_gap_eV": 0.9, "band_gap_with_spin_orbit_eV": null}, "ground_state": {"method": "r²SCAN+rVV10", "program": "dft", "energy_above_hull_meV_per_atom": 44, "band_gap_eV": 0.0, "band_gap_with_spin_orbit_eV": 0.0, "magnetic_order": "antiferromagnetic", "kind_of_order_is_decided_in_this_method": false}, "notes_on_the_results": {"notes": ["The structure was relaxed as a metal's, since r²SCAN+rVV10 leaves it no gap.", "The remaining notes are on the crystal's structure and ground state.", "The magnetic order is undecided, since the lowest states are too close to rank with confidence.", "The ground state's bands, in r²SCAN+rVV10, touch or overlap only slightly, and that functional can close a real gap.", "Spin–orbit coupling takes the ground state's density of states at the Fermi level from 0.09 to 0.23 per eV per atom."]}, "run_times": {"this_property": ["HSE06 single point with band energies, 3 runs (20 atoms, 24 k-points, spin-polarised): from 90 s (bands at 7 k-points) to 3.0 min (bands at 8 k-points) on 32 vCPUs (AMD EPYC), summing to 6.4 min.", "PBEsol+U single point, 2 runs (20 atoms, 8 k-points, spin-polarised): 21 to 27 s each on 4 vCPUs (AMD EPYC).", "PBEsol+U search for the lowest filling of the orbitals (20 atoms, 8 k-points, spin-polarised, light settings): 9.6 min on 4 vCPUs (AMD EPYC).", "Together these used 4.1 vCPU-hours."]}}